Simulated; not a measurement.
{"formula": "Sc12Ni6Pt", "space_group": "Im-3", "property": "relaxed structure and formation energy", "method": {"name": "r²SCAN", "program": "dft", "known_error": "On alloys and other crystals with few anions or none in our tests, it missed measured formation enthalpies by 0.05 eV per atom and volumes by 1.5% on average. Its competing phases and elements may have used any of our builds. Put on one zero, their energies agreed within 0.13 meV per atom in nine of ten, but about one magnetic run in fifty ended in another state."}, "notes": ["A learned potential took the relaxation's first steps, and DFT finished it. No distortion of lower symmetry was looked for, except any that an order of spins or orbitals brings, so the crystal may be unstable against one.", "The values with spin–orbit coupling rest on a further run, with no atom moved and the spins started along c. All the others leave it out.", "The hull is built from a list of measured and predicted phases of these elements, in the same method. Most of those were relaxed by a learned potential and then loosely by DFT, which in a few left the potential's cell as it was.", "In our tests the cohesive energies of 22 transition metals missed by 0.4 eV per atom on average, and a compound carries its elements' errors in proportion.", "The states at the Fermi level are averaged over about 0.1 eV.", "The formation energy is relative to hcp Sc (ferromagnetic in r²SCAN, unlike the real metal; the moments lower that metal by about 40 meV per Sc atom), ferromagnetic fcc Ni and fcc Pt.", "Our list of phases has no other structure of this formula, so none was compared."], "caution": "Some of these results are doubtful; see the notes after them.", "values": {"formation_energy_eV_per_atom": -0.423, "energy_above_hull_meV_per_atom": 53, "cohesive_energy_eV_per_atom": 4.74, "band_gap_eV": 0.0, "states_at_fermi_level_per_eV_per_atom": 0.89, "unenhanced_sommerfeld_coefficient_mJ_per_K2_per_mol_of_atoms": 2.11, "density_g_per_cm3": 5.13, "volume_Å3_per_atom": 18.52, "magnetic_order": "ferromagnetic", "kind_of_order_is_decided_in_this_method": false, "net_moment_μB_per_formula_unit": 3.8, "formation_energy_with_spin_orbit_eV_per_atom": -0.424, "band_gap_with_spin_orbit_eV": 0.0, "states_at_fermi_level_with_spin_orbit_per_eV_per_atom": 0.92, "dimensions_of_bonding": 3, "is_polar": false, "nearest_neighbours_Å": {"Ni–Ni": 2.35, "Sc–Ni": 2.46, "Sc–Pt": 3.08}, "neighbours": {"Sc": "4 Ni (1 at 2.46, 2 at 2.73 and 1 at 3.15 Å), 1 Pt at 3.08 Å and 9 Sc (4 at 3.23, 1 at 3.28 and 4 at 3.36 Å)", "Ni": "1 Ni at 2.35 Å and 8 Sc (2 at 2.46, 4 at 2.73 and 2 at 3.15 Å)", "Pt": "12 Sc at 3.08 Å [icosahedron]"}, "lowest_mixture_of_other_formulas": [{"formula": "Sc2Ni", "space_group": "Pnma", "share_of_atoms": 0.632, "formation_energy_eV_per_atom": -0.337, "structure_is_by_analogy": true}, {"formula": "ScNi", "space_group": "Pm-3m", "share_of_atoms": 0.21, "formation_energy_eV_per_atom": -0.466, "structure_is_from": "the Materials Project"}, {"formula": "Sc2Pt", "space_group": "Pnma", "share_of_atoms": 0.158, "formation_energy_eV_per_atom": -1.047, "structure_is_from": "the Materials Project"}], "energy_above_that_mixture_meV_per_atom": 53}, "structure": {"cell": {"a": 8.895}, "sites": [["Sc", "24g", 0, 0.1846, 0.2928], ["Ni", "12e", 0.132, 0, 0.5], ["Pt", "2a", 0, 0, 0]], "relaxed_in": "r²SCAN", "before_relaxation": {"source": "a calculated one from the Alexandria database", "space_group": "Im-3", "cell": {"a": 8.937}, "sites": [["Sc", "24g", 0, 0.1835, 0.2923], ["Ni", "12e", 0.1336, 0, 0.5], ["Pt", "2a", 0, 0, 0]]}}, "notes_on_the_results": {"notes": ["The magnetic order is undecided, since a rougher run with opposed spins, which are slight within the atomic spheres, ended near or below parallel spins and wasn't followed up. DFT often gives a metal weak moments that the real one lacks, so this one's may not be real."]}, "run_times": {"relaxation_and_ground_state": ["The learned potential PET-OMat, first guess at the structure, which DFT may not use (19 atoms): 11 s on 4 vCPUs (AMD EPYC).", "r²SCAN single point, 8 runs (19 atoms): from 16 s (5×5×5 k-mesh, light settings) to 47 s (3×3×3 k-mesh, spin-polarised) on 4 vCPUs (Intel Xeon), summing to 4.8 min.", "r²SCAN single point, 5 runs (spin-polarised): from 14 s (38 atoms, 54 k-points, light settings) to 42 s (19 atoms, 256 k-points) on 16 vCPUs (Intel Xeon), summing to 2.2 min.", "r²SCAN relaxation (19 atoms, 5×5×5 k-mesh, spin-polarised, 5 steps): 36 s on 16 vCPUs (Intel Xeon).", "r²SCAN single point with band energies (19 atoms, 256 k-points, bands at 59 k-points, spin-polarised): 40 s on 16 vCPUs (Intel Xeon).", "r²SCAN single point with density of states (19 atoms, 4×4×4 k-mesh, 8×8×8 k-mesh for the density of states, spin-polarised): 20 s on 16 vCPUs (Intel Xeon).", "r²SCAN+SOC single point with density of states (19 atoms, 4×4×4 k-mesh, 8×8×8 k-mesh for the density of states): 1.8 min on 16 vCPUs (Intel Xeon).", "Together these used 1.8 vCPU-hours."]}}